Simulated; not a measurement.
{"film": "Ru", "face": "Ru(0001)", "precursor": "RuH2(PF3)4", "co_reactants": ["(CH3)3CNH2"], "about": "A calculated cycle of thermal atomic layer deposition (ALD), in growth on one face of the film itself, so it says nothing of nucleation on another material. Its values are calculated, and use a measurement only where they say so. The precursor and the process may never have been tried, and volatility wasn't calculated. * marks an adsorbed species, (g) a gas and (s) a solid. Formulas show which atoms are joined, and no multiple bonds.", "caveat": "In rev-vdW-DF2's tests of this slab with Cl, CO and an adatom, a finer k-mesh than the energies' moved an energy of adsorption by up to 0.01 eV (0.5%), a wider cell (where the site was the same) by 0.01 eV (0.6%), and more held layers by 0.07 eV (3.3%), where the percentages are of those energies' mean size.", "series": ["Thermal ALD on Ru(0001) with (CH3)3CNH2, in which the metal's precursor changes", "Thermal ALD on Ru(0001) from RuH2(PF3)4, in which the co-reactant changes", "Thermal ALD from RuH2(PF3)4 and (CH3)3CNH2, in which the film or its face changes"], "conditions": "RuH2(PF3)4 at 10 Pa for 2 s, then (CH3)3CNH2 at 100 Pa for 10 s, each followed by 5 s in vacuum.", "method": {"slab": "The slab was cut from the crystal at rev-vdW-DF2's lattice (a = 2.711, c = 4.276 Å), and is 6.4 Å thick, with its lowest 50% of atoms held.", "dft": "Plane-wave PAW DFT in our DFT code. Each adsorbed fragment and each step was calculated alone on a slab about 11 to 14 Å wide. Learned potentials proposed poses and paths, and rev-vdW-DF2 gave the structures and the adsorbates' harmonic vibrations. r²SCAN+rVV10, optB88-vdW and RPBE are single points on those. optB88-vdW is close kin to rev-vdW-DF2, so their agreement shows little. RPBE has no dispersion, and can leave a molecule unbound on those structures, which acts as a false barrier to its landing, so its kinetics means little for bulky precursors.", "network": "The steps were listed by rule: the loss of each ligand, the scissions of small fragments, chosen transfers of H and of ligands, and the ways to volatile products. A step outside that list may be faster. A metal complex or silane that any of our cycles doses is taken only in the pose in which it lands, even where a step makes it on the face. Some have a form that is lower by 0.2 to about 2 eV, so such a step can be far too slow. A larger ligand breaks down only by the one or two routes that a rough search with the learned potential PET-MAD found easiest, and takes H in one order. That choice matters: for one Ru precursor, adding other cycles' carbon fragments cut the growth 7 to 600 times, and the precursor's own deposition thousands of times.", "rates": "Harmonic transition-state theory, on the adsorbates' own modes less a saddle's lowest, with those under 50 cm⁻¹ raised to that, and ideal gases with their full entropy. There's no tunnelling, and equivalent paths count once. Diffusion and a molecule's landing in its adsorbed state are assumed to have no barrier. An atom joins or leaves a solid, with no barrier, as a bare adatom. On a flat face a lone one usually lies well above the solid, so the last ligand may leave more easily at a real step or island. A metal atom can also do so with one of the face's O, as at a kink, and in a further run with one halogen. Either can give etching, which may or may not be real. Where DFT's layers of a compound film's own elements, or of Al or Zn, gather into islands, atoms also pass straight between those and the solids, which can speed etching as well as growth, though a step's values are a lone adatom's. Other atoms first have to leave theirs.", "simulation": "Our own mean-field rate equations, with 15 sites a nm² and nothing fitted to measurements, ran from the clean face for up to 100 cycles. Residues can go on building up for thousands, so even a growth that isn't marked as still changing may later fall, or stop. By-products never return, one with a metal, Si or B but no C or H leaves no faster than its vapour pressure in that functional allows (where it isn't also a reactant, and the calculated solids and 100 Pa of O2 can make it up; RPBE's is often many powers of ten above the others', and can give false etching), and the face keeps its structure. In a cycle, residues stay on top and block the face, and a solid that their chemical potentials favour is only noted. The precursor was also run by itself, on the steps that all its cycles on this face share, and once more with its metal's carbides, nitrides, oxides and phosphides free to grow and one atomic layer of the film within reach. Any carbon of its own can also become graphite, with no barrier, in a third such run, and in no other. In those three its own O, and its N except on a nitride, are crowded as its other fragments are. No other solid has a surface of its own, so the model can miss the growth of an oxide that ends a real window. The cycles ended sooner only where they repeated exactly, or were very slow to integrate. Any others are marked as still changing if their deposit varied by over 5% plus 0.005 atoms a nm² in the last 30, unless they swing. A swing's mean can depend on the time steps. Bare foreign adatoms that are under 1e-20 a site name no solid, unless the face also holds islands of them, or bare carbon chains.", "crowding": "A fragment's binding weakens as in DFT's layers of it, or of one with the same two or more atoms other than H, and steeply beyond the densest, which a small cell can make too sharp for a large ligand. Any other, and NH3, is raised by the layer's spreading pressure times its van der Waals footprint, and if it's volatile by at most its binding. Any attraction in DFT's layers is left out, unless single atoms gather into islands. A gas with a calculated vapour pressure counts as volatile above 1e-4 Pa, a sharp switch that can itself start or stop the growth. Only this cycle's own layers lend their curves, so another cycle on this face may crowd the same fragment differently. A molecule that may lie on top of the layer takes almost no room, so one that evaporates slowly can pile up past a layer. A metal complex's saddle is raised as its reactants are, and any other by the mean of its two sides. There are no hydrogen bonds between unlike species, so NH3 and H2O are hindered too much. In 5678 of our rev-vdW-DF2 calculations of a fragment or a saddle in a layer of another, made after this rule was chosen, the mean rise was 0.52 eV, and 0.80 eV by this rule, whose mean error was 0.50 eV (77% of the rises' mean size). 40% of those layers were of O, CO, Cl or F, and 75% on pure metals. A full layer can jam, since a step's products need their whole size in it, which can give a false lack of growth. Growth can be very sensitive to those sizes: making one residue 7% smaller cut one cycle's a hundredfold, and giving fragments that differ only in H their own sizes, in place of one, moved some onsets by over 200 K, in several functionals alike. The model also assumes that H crowds only H, that bare metal atoms crowd only each other, that a co-reactant's own O, N, halogen, Si, B, Al or Zn species crowd only each other (but for O beside a halide or oxide precursor), and that all the rest crowd each other. In DFT's layers those groups do crowd each other. The assumption stands in for a real layer's defects and for reactions on top of it, so the groups' amounts can add up to more than a real face holds. One further run has a single group. Where a layer was calculated in two cells, and its lone fragment binds more strongly in the wider one than in the narrower, that gain is left out, as is any smaller repulsion."}, "checks_against_measurements": ["This model missed our pass mark against published processes (70% of each outcome right, and temperatures within 50 K, better than guessing their median and 75% in order). So did an earlier version, whose cases guided its changes. It ran at its own doses, on flat faces, and is fitted to no case, but wasn't built blind to any. Growth counted, self-limited or not, at any temperature that the paper tried, unless one foreign solid stayed favoured. The figures are rev-vdW-DF2's. Its new cases are too few for a pass. Of 6 processes that grew the metal, it grew it in 3, but all of those are just old cases with one more dose. In 6 that grew an oxide or a nitride, it grew no metal, but nothing else either. For 7 precursors, its temperatures of decomposition were a mean 219 K from the published ones (42% of the absolute temperature; +162 K with its sign), or 120 K (23%; +40 K) if their carbon can become graphite, against 85 K for guessing their median. Many of the published ones are only upper bounds, and one is disputed. On the old cases, which are no test of the changes, it grew the metal in 19 of the 24 that did (RPBE in 4, and rev-vdW-DF2 in 2 if every adsorbate crowds every other), and wrongly in 3 of the 11 that didn't. It was off by 78 K (16%; +58 K) in 18 lowest reported temperatures of growth, against 47 K for guessing, and by 267 K (50%; +255 K) in 8 of decomposition, or 126 K (24%; +37 K) with graphite, against 86 K. Temperatures outside 50 to 650 °C count as those ends, and without graphite 9 of the 15 precursors didn't decompose below 650 °C. Most of the processes that grew the metal burn the ligands of Ru, Rh or Ir, and none confirms the model's growth from a chloride, or of a silicide or an aluminide.", "Against the tabulated enthalpies of 26 whole reactions of 12 precursors (halides, carbonyls and RuO₄), for each molecule of precursor, the mean absolute error was 1.57 eV (47% of the mean size) in rev-vdW-DF2, 1.59 (47%) in r²SCAN+rVV10, 1.94 (57%) in optB88-vdW and 1.76 (52%) in RPBE. Every one was too far uphill in every method, so the methods' spread doesn't show this error. VASP repeated three of them in all but RPBE, and was a further 0.05 to 0.36 eV uphill (2% to 13% of the error). In rev-vdW-DF2, 93 differences between them of over 0.3 eV (5.1 on average) were 15% off, and 95% had the right sign. So rev-vdW-DF2 missed our pass mark (0.5 eV and 15%). For 3 that burn two precursors' ligands, the mean absolute error was 5.53 eV (8.9% of the mean size) in rev-vdW-DF2, 4.46 (7.1%) in r²SCAN+rVV10, 5.67 (9.1%) in optB88-vdW and 4.88 (7.8%) in RPBE. So rev-vdW-DF2 missed our pass mark (the same).", "Against 15 barriers of small molecules on Ru, Rh, Ir and NiAl, derived from measurements (three are those of functionals that match molecular beams, one of them RPBE), the mean absolute error was 0.41 eV (46% of the mean size) in rev-vdW-DF2, 0.50 (55%) in r²SCAN+rVV10, 0.35 (39%) in optB88-vdW and 0.16 (18%) in RPBE. On average rev-vdW-DF2 put the 7 from the gas 0.56 eV (77%) too low, the 5 splittings on the surface 0.29 eV (31%) too low and the 3 recombinations 0.28 eV (22%) too high. In rev-vdW-DF2, 29 differences between them of over 0.2 eV (0.87 on average) were 58% off, and 86% had the right sign. So rev-vdW-DF2 missed our pass mark (0.2 eV and 25%, with differences under 50% off and 85% right in sign). RPBE met it. Trends between faces are barely tested. No measured case had a halogen, a precursor or a large ligand, or was on Mo or a silicide.", "Against 9 binding energies of H, O and small molecules on Ru, Rh and Ir, derived from measurements, the mean absolute error was 0.33 eV (29% of the mean size) in rev-vdW-DF2, 0.49 (43%) in r²SCAN+rVV10, 0.33 (29%) in optB88-vdW and 0.29 (25%) in RPBE. In rev-vdW-DF2, all of them were too strong. RPBE's error is mostly that of NH₃ and two alkanes, which it binds too weakly or not at all. In rev-vdW-DF2, 7 differences between them of over 0.2 eV (0.61 on average) were 25% off, and 100% had the right sign. So rev-vdW-DF2 missed our pass mark (0.2 eV and 25%, with differences under 50% off and 85% right in sign). Trends between faces are barely tested. No measured case had a halogen, a precursor or a large ligand, or was on Mo or a compound."], "this_network": {"fragments": 81, "steps": {"with a saddle": 121, "with no saddle on their lowest proposed path": 1, "with an estimated top": 2, "dropped, since a fragment of theirs falls apart by itself": 1}, "layers": 14}, "how_steps_are_given": "Each functional's list is the reaction energy and the barrier (electronic, in eV), and log10 of the rate constant per second at 200, 300 and 400 °C. All are for the bare face, and count from reactants that lie apart, so crowding changes them. A rate is the constant times each reactant's coverage, and a landing's is for one site at its dose's pressure. The bonds and the prefactor are rev-vdW-DF2's, and the prefactor goes with the electronic barrier at 300 °C. The lists of fastest steps rank only scissions, chosen transfers and desorption, and not additions or most other reverse steps, which may be faster.", "cycle": {"simulation": "rev-vdW-DF2's at 400 °C", "outcome": "no growth of Ru, with solid C favoured", "route": "A closed route for one unit of film, which doesn't run at any useful rate. It's pieced together from the commonest steps in any of that simulation's cycles, with a preference for taking up a co-reactant and for ordinary by-products.", "net": {"reaction": "RuH2(PF3)4(g) + 1/4 (CH3)3CNH2(g) → Ru(s) + 4 PF3(g) + CH4(g) + 1/4 NH3(g)", "electronic energy, and free energy at 200, 300 and 400 °C with each gas at 1 bar, in eV": {"rev-vdW-DF2": [1.48, -1.68, -2.29, -2.9], "r²SCAN+rVV10": [2.46, -0.7, -1.31, -1.92], "optB88-vdW": [1.45, -1.7, -2.32, -2.92], "RPBE": [0.83, -2.32, -2.94, -3.54]}, "agreement": "The functionals agree on the sign at 300 °C, where they differ by up to 1.63 eV, or 74% of its mean size.", "by_other_methods": {"about": "Enthalpy at 298 K, partly from measurement. The gases and the solid's free atoms are in each method, in Gaussians, with rev-vdW-DF2's vibrations. The atoms condense by their elements' measured enthalpies of sublimation (CRC Handbook, 2000), and a compound forms from its elements in rev-vdW-DF2. It has no spin–orbit coupling, whose lowering of a heavy atom would put deposition further downhill. No rate or simulation uses it. Against the tabulated enthalpies of 12 reductions of gaseous halides and oxides by H₂, the mean absolute error was 0.46 eV (20% of the mean size) in ωB97M-V, 0.55 (23%) in ωB97M(2) and 0.35 (15%) in CCSD(T). So ωB97M-V missed our pass mark (0.5 eV and 15%). On the 26 reactions by which the slabs' methods were checked, the mean absolute error was 0.72 eV (21% of the mean size) in ωB97M-V, 0.85 (25%) in ωB97M(2) and 0.32 (9.4%) in CCSD(T). On the 3 that burn ligands, the mean absolute error was 1.68 eV (2.7% of the mean size) in ωB97M-V, 1.68 (2.7%) in ωB97M(2) and 0.32 (2.1%) in CCSD(T) (on the 1 that gave a value). No scored case had Rh or Ir.", "enthalpy_at_25_°C_eV": {"CCSD(T)": 1.72, "ωB97M-V": 1.3, "ωB97M(2)": 1.97}}}, "doses": [{"dose": "RuH2(PF3)4", "sum": "RuH2(PF3)4(g) + C2* → Ru(s) + 4 PF3(g) + 2 CH*", "steps": [{"step": "RuH2(PF3)4(g) → RuH2(PF3)4*", "rev-vdW-DF2": [-0.66, 0.0, 3.6, 3.5, 3.5], "r²SCAN+rVV10": [-1.07, 0.0, 3.6, 3.5, 3.5], "optB88-vdW": [-0.89, 0.0, 3.6, 3.5, 3.5], "RPBE": [0.8, 0.8, -10.3, -8.6, -7.4]}, {"step": "RuH2(PF3)4* → RuH(PF3)4* + H*", "rev-vdW-DF2": [-2.07, 0.0, 13.0, 13.1, 13.1], "r²SCAN+rVV10": [-2.5, 0.0, 13.0, 13.1, 13.1], "optB88-vdW": [-1.78, 0.0, 13.0, 13.1, 13.1], "RPBE": [-0.87, 0.0, 12.3, 12.1, 11.9], "bonds_at_the_saddle": "Ru–H 2.78 Å", "log10_prefactor": 13.1}, {"step": "RuH(PF3)4* → RuH(PF3)3* + PF3*", "note": "Its top isn't a converged saddle, but is held where a learned potential's was.", "rev-vdW-DF2": [-1.35, 0.0, 13.0, 13.1, 13.1], "r²SCAN+rVV10": [-1.23, 0.0, 13.0, 13.1, 13.1], "optB88-vdW": [-1.4, 0.0, 13.0, 13.1, 13.1], "RPBE": [-2.05, 0.0, 13.0, 13.1, 13.1], "log10_prefactor": 13.1}, {"step": "RuH(PF3)3* → Ru(PF3)3* + H*", "rev-vdW-DF2": [-0.15, 0.12, 11.4, 11.6, 11.8], "r²SCAN+rVV10": [-0.17, 0.12, 11.4, 11.6, 11.8], "optB88-vdW": [-0.15, 0.12, 11.4, 11.6, 11.8], "RPBE": [-0.12, 0.19, 10.6, 11.0, 11.2], "bonds_at_the_saddle": "Ru–H 2.39 Å", "log10_prefactor": 12.7}, {"step": "Ru(PF3)3* → Ru(PF3)2* + PF3*", "rev-vdW-DF2": [-0.15, 0.42, 8.2, 8.9, 9.5], "r²SCAN+rVV10": [-0.29, 0.38, 8.6, 9.3, 9.8], "optB88-vdW": [-0.1, 0.4, 8.3, 9.0, 9.6], "RPBE": [0.03, 0.57, 6.5, 7.5, 8.3], "bonds_at_the_saddle": "Ru–P 3.30 Å", "log10_prefactor": 12.6}, {"step": "Ru(PF3)2* → Ru(PF3)* + PF3*", "rev-vdW-DF2": [-0.6, 8.4, 9.1, 9.6], "r²SCAN+rVV10": [-0.61, 0.47, 7.4, 8.3, 8.9], "optB88-vdW": [-0.58, 0.35, 8.8, 9.4, 9.9], "RPBE": [-0.52, 0.31, 9.1, 9.7, 10.1], "bonds_at_the_saddle": "Ru–P 3.33 Å", "log10_prefactor": 12.5}, {"step": "Ru(PF3)* → Ru* + PF3*", "rev-vdW-DF2": [-0.04, 0.44, 8.1, 8.9, 9.5], "r²SCAN+rVV10": [0.0, 0.52, 7.3, 8.3, 8.9], "optB88-vdW": [-0.04, 0.46, 7.9, 8.8, 9.4], "RPBE": [-0.13, 0.47, 7.9, 8.7, 9.3], "bonds_at_the_saddle": "Ru–F 3.34 Å", "log10_prefactor": 12.8}, {"step": "PF3* → PF3(g)", "times": "4", "rev-vdW-DF2": [1.81, 1.81, -1.8, 1.3, 3.5], "r²SCAN+rVV10": [2.24, 2.24, -6.4, -2.5, 0.3], "optB88-vdW": [1.8, 1.8, -1.7, 1.5, 3.6], "RPBE": [1.21, 1.21, 4.6, 6.6, 8.0], "log10_prefactor": 17.2}, {"step": "C2* + H* → CHC*", "rev-vdW-DF2": [-0.48, 0.82, 4.7, 6.3, 7.4], "r²SCAN+rVV10": [-0.42, 0.89, 4.1, 5.7, 6.9], "optB88-vdW": [-0.52, 0.83, 4.7, 6.3, 7.3], "RPBE": [-0.55, 0.82, 4.8, 6.3, 7.4], "bonds_at_the_saddle": "C–H 1.60 Å", "log10_prefactor": 13.5}, {"step": "CHC* → CH* + C*", "rev-vdW-DF2": [-0.3, 1.04, 2.1, 3.9, 5.3], "r²SCAN+rVV10": [-0.41, 1.07, 1.8, 3.7, 5.1], "optB88-vdW": [-0.32, 1.03, 2.2, 4.0, 5.4], "RPBE": [-0.26, 1.05, 2.0, 3.9, 5.2], "bonds_at_the_saddle": "C–C 2.12 Å", "log10_prefactor": 13.1}, {"step": "C* + H* → CH*", "rev-vdW-DF2": [-0.05, 0.79, 4.9, 6.4, 7.5], "r²SCAN+rVV10": [0.04, 0.86, 4.2, 5.8, 7.0], "optB88-vdW": [-0.11, 0.79, 5.0, 6.4, 7.5], "RPBE": [-0.12, 0.78, 5.1, 6.6, 7.6], "bonds_at_the_saddle": "C–H 1.62 Å", "log10_prefactor": 13.4}, {"step": "Ru* → Ru(s)", "reaction_energy_eV": {"rev-vdW-DF2": -1.34, "r²SCAN+rVV10": -1.37, "optB88-vdW": -1.26, "RPBE": -1.24}}]}, {"dose": "(CH3)3CNH2", "sum": "1/4 (CH3)3CNH2(g) + 2 CH* → CH4(g) + 1/4 NH3(g) + C2*", "steps": [{"step": "(CH3)3CNH2(g) → (CH3)3CNH2*", "times": "1/4", "rev-vdW-DF2": [-1.44, 0.0, 5.0, 4.9, 4.9], "r²SCAN+rVV10": [-1.65, 0.0, 5.0, 4.9, 4.9], "optB88-vdW": [-1.48, 0.0, 5.0, 4.9, 4.9], "RPBE": [-0.3, 0.0, 3.5, 3.1, 2.9]}, {"step": "(CH3)3CNH2* → CH3C(CH2)(CH3)NH2* + H*", "times": "1/4", "rev-vdW-DF2": [-0.31, 0.57, 7.8, 8.6, 9.2], "r²SCAN+rVV10": [-0.42, 0.56, 7.9, 8.7, 9.3], "optB88-vdW": [-0.15, 0.69, 6.5, 7.5, 8.3], "RPBE": [0.06, 0.85, 4.8, 6.2, 7.1], "bonds_at_the_saddle": "C–H 1.55 Å", "log10_prefactor": 13.6}, {"step": "CH3C(CH2)(CH3)NH2* → CH3C(CH)(CH3)NH2* + H*", "times": "1/4", "rev-vdW-DF2": [-0.33, 0.34, 10.5, 11.0, 11.4], "r²SCAN+rVV10": [-0.37, 0.36, 10.3, 10.9, 11.2], "optB88-vdW": [-0.25, 0.38, 10.1, 10.7, 11.1], "RPBE": [-0.23, 10.0, 10.6, 11.0], "bonds_at_the_saddle": "C–H 1.64 Å", "log10_prefactor": 14.0}, {"step": "CH3C(CH)(CH3)NH2* → CH3C(C)(CH3)NH2* + H*", "times": "1/4", "rev-vdW-DF2": [-0.56, 0.24, 11.4, 11.7, 11.9], "r²SCAN+rVV10": [-0.64, 0.22, 11.5, 11.8, 12.0], "optB88-vdW": [-0.51, 0.27, 11.0, 11.4, 11.7], "RPBE": [-0.52, 0.29, 10.8, 11.2, 11.5], "bonds_at_the_saddle": "C–H 1.58 Å", "log10_prefactor": 13.7}, {"step": "CH3C(C)(CH3)NH2* → CH3C(C)CH3* + NH2*", "times": "1/4", "rev-vdW-DF2": [0.97, 4.0, 5.7, 6.8], "r²SCAN+rVV10": [-0.44, 1.0, 3.6, 5.4, 6.6], "optB88-vdW": [-0.38, 0.95, 4.1, 5.8, 7.0], "RPBE": [-0.31, 1.05, 3.1, 4.9, 6.2], "bonds_at_the_saddle": "C–N 2.08 Å", "log10_prefactor": 14.2}, {"step": "CH3C(C)CH3* → CH3C(C)CH2* + H*", "times": "1/4", "rev-vdW-DF2": [-0.27, 0.71, 6.5, 7.6, 8.3], "r²SCAN+rVV10": [0.73, 6.3, 7.4, 8.2], "optB88-vdW": [-0.12, 0.83, 5.3, 6.5, 7.5], "RPBE": [-0.04, 0.87, 4.8, 6.2, 7.2], "bonds_at_the_saddle": "C–H 1.57 Å", "log10_prefactor": 13.8}, {"step": "CH3C(C)CH2* → CH3C(C)CH* + H*", "times": "1/4", "rev-vdW-DF2": [-0.24, 0.34, 10.6, 11.1, 11.4], "r²SCAN+rVV10": [-0.27, 0.34, 10.6, 11.0, 11.4], "optB88-vdW": [-0.2, 0.38, 10.1, 10.7, 11.1], "RPBE": [-0.22, 0.36, 10.4, 10.9, 11.2], "bonds_at_the_saddle": "C–H 1.59 Å", "log10_prefactor": 14.0}, {"step": "CH3C(C)CH* → CH3C(C)C* + H*", "times": "1/4", "rev-vdW-DF2": [0.07, 0.63, 7.6, 8.6, 9.3], "r²SCAN+rVV10": [0.05, 0.65, 7.5, 8.5, 9.2], "optB88-vdW": [0.16, 0.71, 6.8, 7.9, 8.7], "RPBE": [0.14, 0.7, 6.9, 8.0, 8.7], "bonds_at_the_saddle": "C–H 1.66 Å", "log10_prefactor": 14.2}, {"step": "CH3C(C)C* → CH3CC* + C*", "times": "1/4", "rev-vdW-DF2": [-0.26, 0.82, 5.0, 6.5, 7.6], "r²SCAN+rVV10": [-0.4, 0.82, 5.1, 6.6, 7.6], "optB88-vdW": [-0.23, 0.82, 5.0, 6.5, 7.6], "RPBE": [-0.21, 0.84, 4.9, 6.4, 7.5], "bonds_at_the_saddle": "C–C 2.05 Å", "log10_prefactor": 13.8}, {"step": "CH3CC* → CH3C* + C*", "times": "1/4", "rev-vdW-DF2": [-0.33, 0.95, 3.1, 4.8, 6.0], "r²SCAN+rVV10": [-0.43, 0.98, 2.9, 4.6, 5.9], "optB88-vdW": [-0.35, 0.95, 3.2, 4.9, 6.1], "RPBE": [-0.28, 0.96, 3.0, 4.7, 5.9], "bonds_at_the_saddle": "C–C 2.07 Å", "log10_prefactor": 13.2}, {"step": "CH3C* → CH2C* + H*", "times": "1/4", "rev-vdW-DF2": [-0.1, 0.47, 8.3, 8.9, 9.4], "r²SCAN+rVV10": [-0.18, 0.42, 8.8, 9.3, 9.8], "optB88-vdW": [-0.01, 0.56, 7.3, 8.1, 8.7], "RPBE": [0.08, 0.64, 6.5, 7.5, 8.2], "bonds_at_the_saddle": "C–H 1.61 Å", "log10_prefactor": 13.1}, {"step": "CH2C* → CHC* + H*", "times": "1/4", "rev-vdW-DF2": [-0.1, 0.81, 6.2, 7.5, 8.4], "r²SCAN+rVV10": [-0.18, 0.77, 6.6, 7.8, 8.7], "optB88-vdW": [0.03, 0.94, 4.8, 6.3, 7.4], "RPBE": [0.05, 0.93, 4.9, 6.4, 7.4], "bonds_at_the_saddle": "C–H 1.48 Å", "log10_prefactor": 14.6}, {"step": "CH* → C* + H*", "times": "1/4", "rev-vdW-DF2": [0.05, 0.84, 5.2, 6.6, 7.6], "r²SCAN+rVV10": [-0.04, 0.82, 5.4, 6.8, 7.8], "optB88-vdW": [0.11, 0.9, 4.6, 6.1, 7.2], "RPBE": [0.12, 0.9, 4.7, 6.2, 7.2], "bonds_at_the_saddle": "C–H 1.62 Å", "log10_prefactor": 14.1}, {"step": "CH* + C* → CHC*", "times": "3/4", "rev-vdW-DF2": [0.3, 1.35, -1.4, 1.1, 2.9], "r²SCAN+rVV10": [0.41, 1.48, -2.8, 0.0, 1.9], "optB88-vdW": [0.32, 1.36, -1.5, 1.1, 2.8], "RPBE": [0.26, 1.31, -0.9, 1.5, 3.2], "bonds_at_the_saddle": "C–C 2.12 Å", "log10_prefactor": 13.0}, {"step": "CHC* → C2* + H*", "rev-vdW-DF2": [0.48, 1.31, 0.7, 2.9, 4.5], "r²SCAN+rVV10": [0.42, 1.31, 0.7, 2.9, 4.5], "optB88-vdW": [0.52, 1.35, 0.3, 2.6, 4.2], "RPBE": [0.55, 1.37, 0.0, 2.4, 4.0], "bonds_at_the_saddle": "C–H 1.60 Å", "log10_prefactor": 14.4}, {"step": "CH* + H* → CH2*", "rev-vdW-DF2": [0.59, 0.66, 6.1, 7.4, 8.2], "r²SCAN+rVV10": [0.65, 0.71, 5.5, 6.9, 7.8], "optB88-vdW": [0.57, 0.66, 6.1, 7.4, 8.2], "RPBE": [0.55, 0.62, 6.5, 7.7, 8.5], "bonds_at_the_saddle": "C–H 1.50 Å", "log10_prefactor": 13.1}, {"step": "CH2* + H* → CH3*", "rev-vdW-DF2": [0.19, 0.63, 6.2, 7.4, 8.3], "r²SCAN+rVV10": [0.24, 0.67, 5.7, 7.0, 7.9], "optB88-vdW": [0.13, 0.62, 6.3, 7.5, 8.4], "RPBE": [0.12, 0.6, 6.5, 7.7, 8.5], "bonds_at_the_saddle": "C–H 1.59 Å", "log10_prefactor": 12.9}, {"step": "CH3* + H* → CH4*", "rev-vdW-DF2": [0.52, 1.16, 1.8, 4.1, 5.7], "r²SCAN+rVV10": [0.67, 1.28, 0.6, 3.1, 4.8], "optB88-vdW": [0.31, 1.06, 2.9, 5.0, 6.5], "RPBE": [-0.01, 0.96, 4.0, 5.9, 7.2], "bonds_at_the_saddle": "C–H 1.56 Å", "log10_prefactor": 14.3}, {"step": "CH4* → CH4(g)", "rev-vdW-DF2": [0.13, 0.13, 11.4, 11.4, 11.4], "r²SCAN+rVV10": [0.18, 0.18, 10.8, 10.9, 11.0], "optB88-vdW": [0.16, 0.16, 10.9, 11.1, 11.1], "RPBE": [-0.11, 0.0, 13.0, 13.1, 13.1], "log10_prefactor": 12.5}, {"step": "NH2* + NH* → NH3* + N*", "times": "1/4", "rev-vdW-DF2": [0.0, 1.21, 1.6, 3.7, 5.1], "r²SCAN+rVV10": [-0.01, 1.28, 0.9, 3.1, 4.7], "optB88-vdW": [-0.01, 1.21, 1.7, 3.7, 5.2], "RPBE": [-0.14, 1.15, 2.3, 4.2, 5.6], "bonds_at_the_saddle": "N–H 1.17 Å, N–H 1.58 Å", "log10_prefactor": 14.3}, {"step": "NH3* → NH3(g)", "times": "1/4", "rev-vdW-DF2": [1.19, 1.19, 3.7, 5.6, 7.0], "r²SCAN+rVV10": [1.3, 1.3, 2.4, 4.6, 6.1], "optB88-vdW": [1.17, 1.17, 3.9, 5.8, 7.2], "RPBE": [0.64, 0.64, 9.5, 10.4, 11.1], "log10_prefactor": 16.1}, {"step": "H* + N* → NH*", "times": "1/4", "rev-vdW-DF2": [0.18, 1.25, 0.1, 2.5, 4.1], "r²SCAN+rVV10": [0.25, 1.35, -0.9, 1.6, 3.4], "optB88-vdW": [0.13, 1.25, 0.2, 2.5, 4.1], "RPBE": [0.15, 1.24, 0.3, 2.6, 4.2], "bonds_at_the_saddle": "N–H 1.44 Å", "log10_prefactor": 13.5}]}]}, "competing_reactions": {"fastest_steps_of_each_reactant_and_ligand": {"RuH2(PF3)4*": [{"step": "RuH2(PF3)4* → RuH(PF3)4* + H*", "values": "as above"}, {"step": "RuH2(PF3)4* → RuH2(PF3)3* + PF3*", "note": "Its lowest proposed path had no saddle. Any further barrier is the height of a pose on that path over the lowest one. In DFT further bonds parted beyond its top.", "rev-vdW-DF2": [-3.24, 0.0, 13.0, 13.1, 13.1], "r²SCAN+rVV10": [-3.52, 0.0, 13.0, 13.1, 13.1], "optB88-vdW": [-3.0, 0.0, 13.0, 13.1, 13.1], "RPBE": [-2.78, 0.0, 13.0, 13.1, 13.1], "log10_prefactor": 13.1}, {"step": "RuH2(PF3)4* + H* → RuH(PF3)4* + H2*", "note": "Its top isn't a converged saddle, but is held where a learned potential's was.", "rev-vdW-DF2": [-1.35, 0.0, 13.0, 13.1, 13.1], "r²SCAN+rVV10": [-1.73, 0.0, 13.0, 13.1, 13.1], "optB88-vdW": [-1.12, 0.0, 13.0, 13.1, 13.1], "RPBE": [-0.22, 0.59, 6.2, 7.3, 8.0], "log10_prefactor": 13.1}, {"step": "RuH2(PF3)4* → RuH2(PF3)4(g)", "rev-vdW-DF2": [0.66, 0.66, 11.3, 12.4, 13.1], "r²SCAN+rVV10": [1.07, 1.07, 7.0, 8.8, 10.1], "optB88-vdW": [0.89, 0.89, 8.9, 10.4, 11.4], "RPBE": [-0.8, 0.0, 13.0, 13.1, 13.1], "log10_prefactor": 18.2}], "(CH3)3CNH2*": [{"step": "(CH3)3CNH2* → CH3C(CH2)(CH3)NH2* + H*", "values": "as above"}, {"step": "(CH3)3CNH2* → (CH3)3CNH2(g)", "rev-vdW-DF2": [1.44, 1.44, 2.4, 4.9, 6.7], "r²SCAN+rVV10": [1.65, 1.65, 0.2, 3.1, 5.1], "optB88-vdW": [1.48, 1.48, 1.9, 4.5, 6.3], "RPBE": [0.3, 0.3, 13.0, 13.1, 13.1], "log10_prefactor": 17.6}], "PF3*": [{"step": "PF3* → PF2* + F*", "rev-vdW-DF2": [-0.05, 0.91, 3.2, 4.9, 6.1], "r²SCAN+rVV10": [-0.09, 0.92, 3.1, 4.8, 5.9], "optB88-vdW": [-0.01, 0.94, 2.9, 4.6, 5.8], "RPBE": [0.13, 1.07, 1.5, 3.5, 4.9], "bonds_at_the_saddle": "F–P 2.11 Å", "log10_prefactor": 12.9}, {"step": "PF3* → PF3(g)", "values": "as above"}]}, "the_precursor_alone": {"about": "One dose and purge of the precursor on the clean face at 400 °C, in rev-vdW-DF2's simulation.", "gases_given_off_less_taken_up_per_nm2": {"PF3(g)": 27, "HF(g)": 16, "RuH2(PF3)4(g)": -8.2, "H2(g)": 0.45}, "left_on_each_nm2": {"PF*": 3.3, "P*": 3.0}, "one_of_its_routes": "RuH2(PF3)4(g) → Ru(s) + 10/3 PF3(g) + 2 HF(g) + 2/3 P*", "steps": [{"step": "RuH2(PF3)4(g) → RuH2(PF3)4*", "values": "as above"}, {"step": "RuH2(PF3)4* → RuH(PF3)4* + H*", "values": "as above"}, {"step": "RuH(PF3)4* → RuH(PF3)3* + PF3*", "values": "as above"}, {"step": "RuH(PF3)3* → Ru(PF3)3* + H*", "values": "as above"}, {"step": "Ru(PF3)3* → Ru(PF3)2* + PF3*", "values": "as above"}, {"step": "Ru(PF3)2* → Ru(PF3)* + PF3*", "values": "as above"}, {"step": "Ru(PF3)* → Ru* + PF3*", "values": "as above"}, {"step": "PF3* → PF2* + F*", "times": "2/3", "values": "as above"}, {"step": "PF3* → PF3(g)", "times": "10/3", "values": "as above"}, {"step": "PF2* → PF* + F*", "times": "2/3", "rev-vdW-DF2": [-0.2, 0.62, 6.5, 7.6, 8.4], "r²SCAN+rVV10": [-0.28, 0.7, 5.6, 6.9, 7.8], "optB88-vdW": [-0.19, 0.62, 6.5, 7.7, 8.5], "RPBE": [-0.06, 0.73, 5.4, 6.7, 7.6], "bonds_at_the_saddle": "P–F 2.14 Å", "log10_prefactor": 13.1}, {"step": "PF* → F* + P*", "times": "2/3", "rev-vdW-DF2": [0.04, 0.87, 4.0, 5.6, 6.7], "r²SCAN+rVV10": [-0.04, 0.96, 3.0, 4.8, 6.0], "optB88-vdW": [-0.01, 0.82, 4.6, 6.1, 7.1], "RPBE": [0.21, 0.98, 2.9, 4.7, 5.9], "bonds_at_the_saddle": "F–P 2.16 Å", "log10_prefactor": 13.3}, {"step": "F* + H* → HF*", "times": "2", "rev-vdW-DF2": [0.79, 1.14, 1.8, 3.9, 5.3], "r²SCAN+rVV10": [0.95, 1.31, 0.1, 2.4, 4.1], "optB88-vdW": [0.78, 1.16, 1.6, 3.7, 5.2], "RPBE": [0.57, 1.05, 2.9, 4.7, 6.1], "bonds_at_the_saddle": "F–H 1.29 Å", "log10_prefactor": 13.9}, {"step": "HF* → HF(g)", "times": "2", "rev-vdW-DF2": [0.22, 0.22, 11.9, 12.2, 12.3], "r²SCAN+rVV10": [0.33, 0.33, 10.7, 11.2, 11.5], "optB88-vdW": [0.23, 0.23, 11.7, 12.0, 12.2], "RPBE": [-0.04, 0.0, 13.0, 13.1, 13.1], "log10_prefactor": 14.1}, {"step": "Ru* → Ru(s)", "values": "as above"}]}, "by_thermodynamics": {"about": "Each reactant's most favourable overall reaction by itself or with the film, whatever its rate, among the calculated solids and this network's gases, by rev-vdW-DF2's free energy at 300 °C.", "RuH2(PF3)4": {"reaction": "1/3 Ru(s) + RuH2(PF3)4(g) → 2/3 Ru2P(s) + 10/3 PF3(g) + 2 HF(g)", "electronic energy, and free energy at 200, 300 and 400 °C with each gas at 1 bar, in eV": {"rev-vdW-DF2": [2.17, -1.15, -1.81, -2.45], "r²SCAN+rVV10": [3.14, -0.18, -0.83, -1.48], "optB88-vdW": [2.32, -1.0, -1.65, -2.3], "RPBE": [1.67, -1.65, -2.3, -2.95]}, "agreement": "The functionals agree on the sign at 300 °C, where they differ by up to 1.47 eV, or 89% of its mean size."}, "(CH3)3CNH2": {"reaction": "(CH3)3CNH2(g) → 5/4 C(s) + 1/2 N2(g) + 11/4 CH4(g)", "electronic energy, and free energy at 200, 300 and 400 °C with each gas at 1 bar, in eV": {"rev-vdW-DF2": [-0.53, -2.19, -2.48, -2.77], "r²SCAN+rVV10": [-0.49, -2.15, -2.44, -2.73], "optB88-vdW": [-0.62, -2.29, -2.58, -2.87], "RPBE": [-0.92, -2.58, -2.88, -3.17]}, "agreement": "The functionals agree on the sign at 300 °C, where they differ by up to 0.44 eV, or 17% of its mean size."}}, "decomposition_in_the_gas": {"method": "Single points in Gaussian bases in our DFT code, on PBE0-D3(BJ) structures, for the single steps that a search with the learned potential OrbMol-v2 found likeliest. Saddles have transition-state theory's rates, and bonds that break without one a ceiling, from rejoining at every collision. The rates are for 10 Pa of the vapour in 100 Pa of N2, and are forward ones alone, so less is lost where the products rejoin. Surfaces, chains and routes of several steps aren't counted, and can be far faster. Against 5 measured rates of silanes' and aluminium alkyls' eliminations at high pressure, the rates were off by a mean factor of 18.1 in ωB97M-V, 19.8 in PBE0-D3(BJ) and 86.0 in r²SCAN-D4. As free-energy barriers, in ωB97M-V, 8 differences between them of over 0.2 eV (0.68 on average) were 29% off, and 100% had the right sign. So ωB97M-V missed our pass mark (tenfold, with differences under 50% off and 85% right in sign). No transition metal's rate was checked, nor the slowing at low pressure. These rates aren't in the simulation.", "RuH2(PF3)4": {"fastest_at_400_°C": "RuH2(PF3)4 → RuH2(PF3)3 + PF3", "log10 of a ceiling on the calculated channels' forward rate per second at 200, 300 and 400 °C": {"ωB97M-V": [-0.7, 2.8, 5.2], "PBE0-D3(BJ)": [-0.5, 2.6, 4.9], "r²SCAN-D4": [-0.1, 2.9, 5.0], "ωB97M(2)": [-1.4, 1.9, 4.3], "CCSD(T)": [-1.1, 2.2, 4.7]}}, "(CH3)3CNH2": {"fastest_at_400_°C": "(CH3)3CNH2 → CH3C(CH3)NH2 + CH3", "log10 of a ceiling on the calculated channels' forward rate per second at 200, 300 and 400 °C": {"ωB97M-V": [-17.9, -11.6, -7.0], "PBE0-D3(BJ)": [-16.1, -9.9, -5.6], "r²SCAN-D4": [-13.8, -7.9, -3.9], "ωB97M(2)": [-18.6, -12.3, -7.6], "CCSD(T)": [-18.3, -11.8, -7.1]}}}}, "simulated_growth": {"about": "Simulated every 25 °C. Growth is the metal's atoms a nm² in the last cycle, and counts from 0.15. It's unlimited, as in chemical vapour deposition, if it's over 30 or if a dose of the precursor by itself still deposits over a quarter as much after 200 to 1,900 s of it, on the shared steps, which lack any traps or routes that this cycle's add. That deposit may then still be changing, by tenfold or more. What one reactant deposits otherwise is named at about that share, and etching is a net loss of the metal. Such rates assume an endless supply of gas. Self-limited growth needn't be saturated, since the cycle may clear the residues that stop a reactant by itself. A window is where growth is self-limited, the metal's share of the deposit is within 9 at.% of the film's, the precursor doesn't go on depositing with its residues, and no foreign solid is named. One is named only if it's favoured at the end of every dose (in unlimited growth, of the precursor's), among the elements and the incomplete set of compounds, nearly all binary, that were calculated. The face also has to hold over one atom a nm² of each of its foreign elements, even if only in whole ligands, so a solid may be favoured within a window too. Of several, the one that gains most for each of its atoms is named, though another may be more stable. All four functionals put every checked deposition from a halide, a carbonyl or RuO4 too far uphill, by about half of its enthalpy's mean size, so a lack of growth, or etching, may be false even where they agree.", "rev-vdW-DF2": {"outcomes": {"50 to 650 °C": "no growth of Ru, with solid C favoured"}, "°C": [100, 150, 200, 250, 300, 350, 400], "Ru in a cycle": [0, 0, 0, 0, 0, 0, 0], "Ru from the precursor alone": [0.27, 0.31, 0.28, 0.34, 0.41, 0.49, 0.59], "earlier_cycles_that_did_grow_where_the_last_doesn't,_if_ten_or_more": {"50 °C": 21, "75 °C": 14}, "at_400_°C_where_the_cycles_give_no_growth": {"left_on_each_nm2": {"PF*": 3.2, "P*": 3.1, "C2*": 2.0, "N*": 1.0}}}, "r²SCAN+rVV10": {"outcomes": {"50 to 75 °C": "unlimited growth, with solid C favoured", "100 to 350 °C": "no growth of Ru, with solid C favoured", "375 to 450 °C": "no growth of Ru, with solid RuP favoured; the precursor by itself deposits more if its residues can form Ru2P", "475 to 650 °C": "no growth of Ru, with solid C favoured; the precursor by itself deposits more if its residues can form Ru2P"}, "°C": [100, 150, 200, 250, 300, 350, 400], "Ru in a cycle": [0, 0, 0, 0, 0, 0, 0], "Ru from the precursor alone": [0.29, 0.25, 0.3, 0.35, 0.43, 0.5, 0.47], "the same if its residues can form solids": [0.29, 0.25, 0.3, 0.35, 0.43, 0.52, 0.78], "earlier_cycles_that_did_grow_where_the_last_doesn't,_if_ten_or_more": {"100 °C": 18}}, "optB88-vdW": {"outcomes": {"50 to 75 °C": "no growth of Ru, with solid C favoured", "100 to 125 °C": "unlimited growth, with solid C favoured", "150 to 250 °C": "no growth of Ru, with solid C favoured", "275 °C": "no growth of Ru", "300 to 650 °C": "no growth of Ru, with solid C favoured"}, "°C": [100, 150, 200, 250, 300, 350, 400], "Ru in a cycle": [0.2, 0.0062, 0, 0, 0, 0, 0], "Ru from the precursor alone": [0.34, 0.36, 0.31, 0.35, 0.43, 0.44, 0.36], "still_changing_in_the_last_cycle": "150 °C", "earlier_cycles_that_did_grow_where_the_last_doesn't,_if_ten_or_more": {"50 °C": 45, "75 °C": 52}, "at_75_°C_where_the_cycles_give_no_growth": {"left_on_each_nm2": {"N*": 4.0, "CH3C(C)C*": 3.8, "PF*": 0.56, "CH3C(C)CH*": 0.16}}}, "RPBE": {"outcomes": {"50 to 200 °C": "no growth of Ru", "225 to 650 °C": "no growth of Ru, with solid C favoured"}, "°C": [100, 150, 200, 250, 300, 350, 400], "Ru in a cycle": [0, 0, 0, 0, 0, 0, 0], "Ru from the precursor alone": [0, 0, 0, 0, 0, 0, 0], "at_400_°C_where_the_cycles_give_no_growth": {"left_on_each_nm2": {"C*": 3.0, "N*": 0.73}, "most_limiting_step": "RuH2(PF3)4(g) → RuH2(PF3)4*, in the dose and purge of RuH2(PF3)4. Its barrier on the bare face is 0.80 eV. Made ten times faster both ways, it raises the growth a few cycles later from 2.5e-07 to 4.6e-07, the most of 32 tried that pile up no residue. Over the last 20 of 200 more cycles the mean growth is 4.6e-07 with that haste, and 2.5e-07 without."}}, "rev-vdW-DF2, if every adsorbate crowds every other": {"50 °C": "unlimited growth, with solid C favoured", "75 to 125 °C": "no growth of Ru, with solid C favoured", "150 to 275 °C": "unlimited growth, with solid C favoured", "300 to 650 °C": "no growth of Ru, with solid C favoured"}}, "one_simulated_cycle": {"about": "Cycle 100 of rev-vdW-DF2's simulation at 400 °C, on each nm². Only the largest amounts are given.", "doses": [{"dose": "RuH2(PF3)4", "gases_given_off_less_taken_up": {}, "left_after_its_purge": {"PF*": 3.2, "P*": 3.1, "C2*": 2.0, "N*": 1.0}}, {"dose": "(CH3)3CNH2", "gases_given_off_less_taken_up": {}, "left_after_its_purge": {"PF*": 3.2, "P*": 3.1, "C2*": 2.0, "N*": 1.0}}]}, "simulated_window_up_to_400_°C": {"rev-vdW-DF2": "none", "r²SCAN+rVV10": "none", "optB88-vdW": "none", "RPBE": "none", "agreement": "No functional has one.", "rev-vdW-DF2, if every adsorbate crowds every other": "none"}}